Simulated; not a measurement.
{"material": "amorphous Si₇₆B₂₄ oxynitride with 5% N", "nominal_atomic_percent": {"B": 8.47, "N": 3.24, "O": 61.48, "Si": 26.82}, "how_its_cells_were_made": "The learned potential PET-MAD-S 1.6 cooled 6 melts of about 102 atoms (starting temperature 4400 to 4500 K) at 120 K/ps, with its pressure corrected to DFT's, to 45% of their starting temperature, and then to 300 K in a few ps. VASP, in r²SCAN+rVV10 without spin, then relaxed each glass's atoms and volume at 0 K. Springs kept the hot anions from pairing. So fast a quench leaves more disorder than a real glass has, and the composition may really crystallise or unmix.", "caution": "Some of these results are doubtful; see the notes after them.", "cells": 6, "density": {"method": "The volume that VASP's r²SCAN+rVV10 gave after the learned potential's quench.", "known_error": "It was 4% from the measured density (root mean square) in 45 oxide glasses and dense films.", "g_per_cm3": 2.21}, "thermal_conductivity": {"method": "Calculated by the harmonic theory of Allen and Feldman, in r²SCAN+rVV10 without spin, by our plane-wave PAW DFT code. That relaxed each cell's atoms again at its volume, to 0.003 eV/Å, and found its force constants by perturbation theory, at 500 eV and Γ. They were interpolated to 4×4×4 wavevectors, with the long-ranged forces of the Born charges. A mode's diffusivity sums its couplings to the others by the heat flux, and we gave that sum's delta function a Gaussian's standard deviation of 1.6 to 1.7 meV, which is four spacings of the lower half of the modes. The modes have Bose–Einstein statistics, and the structure is frozen at every temperature. Anharmonicity, the long free paths of sound waves, any electrons' heat and a film's interfaces are left out.", "known_error": "It usually reads low, and it failed its check on films. For about 55 bulk oxide glasses at room temperature, it gave a median 0.8 of the measured value, and 0.65 to 1.1 for eight in ten. About a quarter of those were measured as diffusivities, which we multiplied by our own heat capacities. For 19 oxide and nitride films the median was 0.8 too, but that range was 0.5 to 1.6, and it predicted the changes between one laboratory's films no better than assuming none. In–Zn and In–Ga–Zn oxides read 0.45 to 0.75, and no oxide of Hf or Zr could be checked. Other temperatures are nearly unchecked, and the cold values can be much lower still, as Si₃N₄'s was at 100 K.", "numerical_tests": "In tests on three to fourteen oxide cells each, other k-points, a higher cutoff or HSE06 moved the value at 300 K by under 2%. Twice the atoms moved Al₂O₃'s by 2%, and SiO₂'s by −1 ± 8%. VASP's force constants, with our own sum, agreed within 3% in two cells.", "at_300_k_w_per_m_k": 0.833, "its_standard_error_over_the_cells": 0.02, "by_cell_at_300_k_w_per_m_k": {"1": 0.865, "2": 0.844, "3": 0.918, "4": 0.831, "5": 0.76, "6": 0.781}, "thermal_diffusivity_at_300_k_mm2_per_s": 0.5, "by_temperature_w_per_m_k": {"100 K": 0.402, "150 K": 0.564, "200 K": 0.681, "250 K": 0.767, "300 K": 0.833, "400 K": 0.926, "500 K": 0.985, "600 K": 1.02}}, "minimum_thermal_conductivity": {"method": "Cahill and Pohl's formula, for comparison, with the speeds of sound from Voigt's averages of VASP's r²SCAN+rVV10 elastic constants. For those a learned potential proposed how the ions follow a strain.", "known_error": "For about 75 oxides and nitrides, the value at 300 K was a median 1.0 times the measured one, and 0.7 to 1.6 for eight in ten. Such cells' Young's moduli average about a fifth under the measured ones, so the speeds are probably a tenth low.", "longitudinal_and_transverse_speeds_km_per_s": [5.61, 3.28], "at_300_k_w_per_m_k": 1.0, "at_high_temperature_w_per_m_k": 1.2}, "thermodynamics": {"method": "Our harmonic sums over the same r²SCAN+rVV10 modes of our DFT code, at constant volume.", "known_error": "They weren't checked against measurements. They leave out anharmonicity, expansion, the glass transition and the configurational entropy.", "heat_capacity_j_per_g_k": {"100 K": 0.265, "150 K": 0.416, "200 K": 0.546, "250 K": 0.659, "300 K": 0.755, "400 K": 0.906, "500 K": 1.01, "600 K": 1.09}, "vibrational_entropy_at_300_k_j_per_k_and_mole_of_atoms": 13.4, "zero_point_energy_mev_per_atom": 111.0}, "vibrations": {"method": "Our sums over the same harmonic r²SCAN+rVV10 modes and Allen–Feldman diffusivities of our DFT code, with the cells pooled. A participation ratio is 1 where all atoms share a mode's energy equally.", "known_error": "They weren't checked against measurements. In four cells of various glasses, VASP's wavenumbers agreed within about 5 cm⁻¹ (root mean square). So small a cell describes the lowest band poorly, and overstates a localised mode's participation ratio.", "columns": ["per cent of the modes", "their mean diffusivity in mm²/s", "per cent of the conductivity at 300 K", "their mean participation ratio at Γ", "per cent of the infrared intensity at Γ, by the Born charges of every cell"], "by_wavenumber_per_cm": {"0 to 100": [6.1, 0.86, 18.2, 0.47, 0.0], "100 to 200": [10.6, 0.7, 25.2, 0.47, 0.1], "200 to 300": [10.8, 0.599, 20.3, 0.47, 0.5], "300 to 400": [11.9, 0.465, 15.5, 0.46, 2.8], "400 to 500": [10.8, 0.32, 8.5, 0.44, 7.5], "500 to 600": [5.6, 0.281, 3.2, 0.38, 3.1], "600 to 700": [6.5, 0.323, 3.4, 0.27, 2.9], "700 to 800": [6.4, 0.313, 2.7, 0.29, 3.4], "800 to 900": [6.0, 0.165, 1.1, 0.22, 6.5], "900 to 1000": [5.1, 0.098, 0.4, 0.14, 10.4], "1000 to 1100": [6.3, 0.144, 0.5, 0.14, 26.1], "1100 to 1200": [6.7, 0.227, 0.7, 0.19, 14.5], "1200 to 1300": [2.7, 0.143, 0.1, 0.08, 6.2], "1300 to 1400": [2.6, 0.198, 0.1, 0.08, 9.8], "1400 to 1500": [1.6, 0.212, 0.1, 0.07, 4.8], "1500 to 1600": [0.2, 0.045, 0.0, 0.02, 0.6], "2000 to 2100": [0.1, 0.034, 0.0, 0.02, 0.3]}}, "dielectric_response": {"method": "Perturbation theory in r²SCAN+rVV10 by our DFT code, on a shifted 2×2×2 mesh, with the ions' part from the harmonic modes at Γ. One soft mode can dominate that part in a cell, so these are medians over every cell.", "known_error": "These weren't themselves checked against measurements. In 356 oxide cells both constants were a median 2% above those of a method in VASP, whose static constant erred by about 25% against measured oxides. That one was 1.6 to 1.8 times too high for five of nine films with much La or Zr, and only 0.4 to 0.6 of the four highest measured constants, those of Nb₂O₅, SrTa₂O₆, LaLuO₃ and a bismuth borate.", "electronic_dielectric_constant": 2.23, "static_dielectric_constant": 3.91, "mean_born_charges_e": {"B": 2.14, "N": -1.87, "O": -1.61, "Si": 3.23}}, "notes_on_the_results": {"caution": ["In these cells, as last relaxed in r²SCAN+rVV10 by our DFT code, boron has only two neighbours within 2 Å at 2 of 52 sites. The learned potential's fast quench often leaves such atoms, which a real glass needn't have. In r²SCAN+rVV10, cells with them typically have a harmonic mode at 1,800 to 2,100 cm⁻¹, which cells without them lack."]}, "run_times": ["r²SCAN+rVV10 relaxation, perturbation theory with a field and Allen–Feldman sums in our DFT code, 6 runs (99 to 102 atoms): 373 to 522 s each on 16 vCPUs (AMD EPYC)."]}